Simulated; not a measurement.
{"material": "AlN with Ca on 16.7% of the cation sites and Hf on 16.7% of the cation sites, stress-free", "series": ["AlN with 8 X on cation sites and 8 Hf on cation sites, in a cell of 48 formula units, stress-free: the element X changes", "AlN with 8 Ca on cation sites and 8 X on cation sites, in a cell of 48 formula units, stress-free: the element X changes", "AlN with n Ca on cation sites and n Hf on cation sites, in a cell of 48 formula units, stress-free: the number n changes"], "method": "Plane-wave PAW DFT in our DFT code, with static nuclei, in a neutral periodic cell of 48 formula units, Al32Ca8Hf8N48. Structures were searched with the learned potential PET-MAD, which also proposed the steps, and relaxed on r²SCAN+rVV10's forces at the k-point (¼, ¼, ¼). Values in r²SCAN, PBEsol and LDA are each relaxed again in that functional, on its own lattice, and HSE06's are single points on the r²SCAN+rVV10 structures. Energies, gaps and charges are taken on four k-points that include Γ, after a search for lower electronic states, which also tries spin in the main method, and in the others if the gap is narrow. A gap is between the last filled and the first empty level there, a defect's included. The smooth cutoff is centred at 570 eV, or 510 eV in HSE06. The cell's size and c/a are free, and it keeps its hexagonal or cubic shape. The cations are in one fixed quasi-random arrangement. Coordinations are Hoppe's effective ones, with their weighted bond lengths. The layered structure is the wurtzite's own cell, relaxed with each column's mean buckling held at zero, so it needn't be a minimum. Rock salt and zinc blende have a quasi-random arrangement of their own. Two cells' levels are lined up by the mean electrostatic potential at their N atoms. There is no vibrational, surface or interface energy.", "known_errors": ["The checks against measurements give mean differences, for r²SCAN+rVV10 unless another method is named. Our marks were set beforehand. A value's is in brackets, and changes between compositions or stresses have to be within 50% of their size, with 80% going the right way.", "The lattice constant a, against AlScN and GaScN films: 0.8% off on 13 values (mark 1%); the changes are 31% off; 9 of 9 go the right way. This met our marks.", "The ratio c/a, against AlScN, AlBN, GaScN and ZnMgO films: 0.9% off on 20 values (mark 1.5%); the changes are 33% off; 12 of 12 go the right way. This met our marks.", "The HSE06 gap, against AlScN, AlBN, AlYN and ZnMgO films: 12% off on 13 values (mark 10%); the changes are 39% off; 7 of 8 go the right way. This missed our marks.", "The dopant's share past which rock salt is lower than wurtzite, against where it first appears in films: 33% off on 4 values (mark 25%). This missed our marks. It's 49% against 35 to 40% in AlScN, 37% against 58% in ZnMgO, and 19% against 30% in AlCrN.", "Other dopants weren't checked, nor the effects of vacancies or strain.", "VASP's r²SCAN+rVV10 differs by 1% on 7 energies (of 339 meV per formula unit on average).", "In undoped crystals, on 33 energies (of 350 meV per formula unit on average), the differences from the RPA are 3% for r²SCAN+rVV10, 5% for r²SCAN, 9% for PBEsol, 6% for LDA and 4% for HSE06.", "A doped cell's stress-free phases are searched twice, the second time harder. So a lower form may remain.", "Another quasi-random arrangement of the dopants changed 36 energies between phases by 5% on average, and 27 meV per formula unit at most."], "energy_over_the_wurtzite_phase_meV_per_formula_unit": {"layered hexagonal (held flat)": {"r²SCAN+rVV10": 157.9, "r²SCAN": 169.4, "PBEsol": 118.4, "LDA": 111.0, "HSE06": 158.0, "methods_agree_on_the_sign": "yes"}, "rock salt": {"r²SCAN+rVV10": 216.4, "r²SCAN": 257.1, "PBEsol": 141.3, "LDA": 123.8, "HSE06": 227.6, "methods_agree_on_the_sign": "yes"}, "zinc blende": {"r²SCAN+rVV10": 74.1, "r²SCAN": 73.8, "PBEsol": 69.8, "LDA": 72.0, "HSE06": 76.7, "methods_agree_on_the_sign": "yes"}}, "lowest_of_these": {"r²SCAN+rVV10": "wurtzite", "r²SCAN": "wurtzite", "PBEsol": "wurtzite", "LDA": "wurtzite", "HSE06": "wurtzite"}, "changes": {"from": "AlN, stress-free", "the layered hexagonal (held flat) phase's energy over the wurtzite phase's, in meV per formula unit": {"r²SCAN+rVV10": -59.5, "r²SCAN": -58.0, "PBEsol": -66.3, "LDA": -70.2, "HSE06": -57.9, "methods_agree_on_the_sign": "yes"}, "the rock salt phase's energy over the wurtzite phase's, in meV per formula unit": {"r²SCAN+rVV10": -84.5, "r²SCAN": -85.1, "PBEsol": -67.4, "LDA": -70.2, "HSE06": -62.8, "methods_agree_on_the_sign": "yes"}, "the zinc blende phase's energy over the wurtzite phase's, in meV per formula unit": {"r²SCAN+rVV10": 26.2, "r²SCAN": 25.5, "PBEsol": 25.3, "LDA": 26.9, "HSE06": 24.4, "methods_agree_on_the_sign": "yes"}, "the wurtzite phase's gap, in eV": {"r²SCAN+rVV10": -2.74, "r²SCAN": -2.72, "PBEsol": -2.32, "LDA": -2.68, "HSE06": -2.69, "methods_agree_on_the_sign": "yes"}, "the wurtzite phase's last filled and first empty levels, in eV": {"HSE06": [1.14, -1.55]}}, "phases": {"wurtzite": {"search": "PET-MAD relaxed 51 starts, of which 50 kept this phase, and r²SCAN+rVV10 refined 2.", "r²SCAN+rVV10": {"a_A": 3.298, "c_A": 5.14, "c_over_a": 1.559, "mean_u": 0.3898, "least_and_most_buckling_of_a_column_A": [0.2, 0.75], "volume_per_cation_site_A3": 24.21, "by_element": {"Al": {"coordination": 3.9, "bond_A": 1.91, "bader_charge_e": 2.49}, "Ca": {"coordination": 4.0, "bond_A": 2.279, "bader_charge_e": 1.43}, "Hf": {"coordination": 4.0, "bond_A": 2.047, "bader_charge_e": 2.3}, "N": {"coordination": 3.5, "bond_A": 1.945, "bader_charge_e": -2.28}}}, "r²SCAN": {"a_A": 3.302, "c_A": 5.154}, "PBEsol": {"a_A": 3.303, "c_A": 5.135}, "LDA": {"a_A": 3.277, "c_A": 5.084}, "gap_eV": {"r²SCAN+rVV10": 2.15, "r²SCAN": 2.18, "PBEsol": 1.79, "LDA": 1.74, "HSE06": 2.94}}, "layered hexagonal (held flat)": {"r²SCAN+rVV10": {"a_A": 3.477, "c_A": 4.392, "c_over_a": 1.263, "mean_u": 0.5, "least_and_most_buckling_of_a_column_A": [0.0, 0.0], "volume_per_cation_site_A3": 22.99, "by_element": {"Al": {"coordination": 4.3, "bond_A": 1.973, "bader_charge_e": 2.5}, "Ca": {"coordination": 4.8, "bond_A": 2.262, "bader_charge_e": 1.4}, "Hf": {"coordination": 4.7, "bond_A": 2.097, "bader_charge_e": 2.34}, "N": {"coordination": 4.1, "bond_A": 2.017, "bader_charge_e": -2.29}}}, "r²SCAN": {"a_A": 3.482, "c_A": 4.402}, "PBEsol": {"a_A": 3.485, "c_A": 4.377}, "LDA": {"a_A": 3.457, "c_A": 4.335}, "gap_eV": {"r²SCAN+rVV10": 1.27, "r²SCAN": 1.3, "PBEsol": 0.9, "LDA": 0.82, "HSE06": 2.02}, "last_filled_and_first_empty_levels'_shifts_from_the_wurtzite_phase_eV": {"HSE06": [0.39, -0.52]}}, "rock salt": {"search": "PET-MAD relaxed 51 starts, of which 51 kept this phase, and r²SCAN+rVV10 refined 2.", "r²SCAN+rVV10": {"a_A": 4.326, "volume_per_cation_site_A3": 20.24, "by_element": {"Al": {"coordination": 5.0, "bond_A": 2.032, "bader_charge_e": 2.51}, "Hf": {"coordination": 5.7, "bond_A": 2.174, "bader_charge_e": 2.39}, "Ca": {"coordination": 5.7, "bond_A": 2.312, "bader_charge_e": 1.4}, "N": {"coordination": 4.9, "bond_A": 2.081, "bader_charge_e": -2.3}}}, "r²SCAN": {"a_A": 4.348}, "PBEsol": {"a_A": 4.308}, "LDA": {"a_A": 4.27}, "gap_eV": {"r²SCAN+rVV10": 1.99, "r²SCAN": 2.1, "PBEsol": 1.44, "LDA": 1.35, "HSE06": 2.75}, "last_filled_and_first_empty_levels'_shifts_from_the_wurtzite_phase_eV": {"HSE06": [0.09, -0.1]}}, "zinc blende": {"search": "PET-MAD relaxed 51 starts, of which 51 kept this phase, and r²SCAN+rVV10 refined 2.", "r²SCAN+rVV10": {"a_A": 4.596, "volume_per_cation_site_A3": 24.27, "by_element": {"Al": {"coordination": 3.9, "bond_A": 1.912, "bader_charge_e": 2.48}, "Hf": {"coordination": 4.0, "bond_A": 2.049, "bader_charge_e": 2.28}, "Ca": {"coordination": 4.0, "bond_A": 2.282, "bader_charge_e": 1.43}, "N": {"coordination": 3.5, "bond_A": 1.947, "bader_charge_e": -2.27}}}, "r²SCAN": {"a_A": 4.604}, "PBEsol": {"a_A": 4.6}, "LDA": {"a_A": 4.561}, "gap_eV": {"r²SCAN+rVV10": 2.17, "r²SCAN": 2.21, "PBEsol": 1.79, "LDA": 1.77, "HSE06": 2.92}, "last_filled_and_first_empty_levels'_shifts_from_the_wurtzite_phase_eV": {"HSE06": [-0.28, -0.3]}}}, "r²SCAN+rVV10_structure_of_the_wurtzite_phase": {"cell_A": [[9.894, 0.0, 0.0], [0.0, 11.425, 0.0], [0.0, 0.0, 10.281]], "fractional_positions": {"Al": "0.9982 0.0114 0.9971; 0.1670 0.2417 0.0023; 0.0011 0.1560 0.2485; 0.9937 0.0082 0.5035; 0.1526 0.2582 0.5033; 0.9956 0.1719 0.7489; 0.1592 0.4147 0.7437; 0.9862 0.6730 0.2635; 0.1585 0.9299 0.2581; 0.9897 0.4978 0.5165; 0.9885 0.6697 0.7428; 0.1569 0.9188 0.7500; 0.3285 0.1644 0.2612; 0.5080 0.4068 0.2606; 0.5104 0.2498 0.4972; 0.3359 0.4963 0.0177; 0.5059 0.7380 0.9987; 0.5134 0.9235 0.2643; 0.5200 0.7524 0.5034; 0.5128 0.9016 0.7444; 0.8347 0.2448 0.9908; 0.6719 0.1573 0.2604; 0.6755 0.9978 0.5040; 0.8340 0.2444 0.5052; 0.6723 0.1655 0.7393; 0.8310 0.4117 0.7455; 0.6585 0.4932 0.9981; 0.8356 0.9236 0.2630; 0.6781 0.4996 0.5075; 0.8282 0.7562 0.5113; 0.6740 0.6637 0.7472; 0.8417 0.9282 0.7448", "Ca": "0.1618 0.4047 0.2394; 0.3437 0.9911 0.9925; 0.3416 0.0019 0.4912; 0.3284 0.1588 0.7312; 0.5067 0.4158 0.7460; 0.3381 0.6862 0.7594; 0.6677 0.0035 0.9901; 0.8166 0.7654 0.9816", "Hf": "0.9940 0.4977 0.9823; 0.1499 0.7566 0.0098; 0.1551 0.7546 0.4962; 0.5022 0.2529 0.0079; 0.3395 0.6737 0.2367; 0.3298 0.4933 0.4938; 0.8331 0.4075 0.2497; 0.6745 0.6664 0.2494", "N": "0.9957 0.9987 0.1903; 0.1638 0.2164 0.1841; 0.9950 0.1689 0.4367; 0.1432 0.4222 0.4565; 0.0049 0.0121 0.6861; 0.1356 0.2637 0.6850; 0.0018 0.1753 0.9386; 0.1759 0.4129 0.9577; 0.9767 0.5220 0.1821; 0.1484 0.7569 0.2150; 0.9808 0.6581 0.4495; 0.1357 0.9193 0.4366; 0.9942 0.5011 0.7079; 0.1331 0.7611 0.6887; 0.0043 0.6628 0.9249; 0.1433 0.9167 0.9378; 0.3382 0.9953 0.2340; 0.5061 0.2436 0.2127; 0.3270 0.2065 0.4420; 0.5220 0.4162 0.4463; 0.3346 0.9560 0.7117; 0.5239 0.2356 0.6717; 0.3312 0.1844 0.9503; 0.4927 0.4241 0.9702; 0.3587 0.4990 0.2105; 0.5128 0.7633 0.1892; 0.3453 0.6760 0.4436; 0.5351 0.9023 0.4411; 0.3075 0.4972 0.6836; 0.5342 0.7479 0.6773; 0.3288 0.6629 0.0004; 0.5148 0.8764 0.9225; 0.6730 0.0007 0.2147; 0.8355 0.2367 0.1834; 0.6756 0.1645 0.4426; 0.8354 0.4120 0.4493; 0.6737 0.0004 0.6912; 0.8350 0.2505 0.6895; 0.6729 0.1906 0.9232; 0.8182 0.4092 0.9399; 0.6623 0.4889 0.1900; 0.8392 0.7622 0.2121; 0.6758 0.6611 0.4457; 0.8387 0.9181 0.4520; 0.6986 0.5111 0.6836; 0.8326 0.7559 0.6989; 0.6429 0.6416 0.9347; 0.8585 0.9418 0.9195"}}, "run_times": ["one phase's search with PET-MAD, and its r²SCAN+rVV10 relaxations in our DFT code, 6 runs (96 atoms): 130 to 460 s each on 8 vCPUs (AMD EPYC, Intel Xeon).", "one route's r²SCAN+rVV10 relaxations and elastic bands in our DFT code, with starts and steps from PET-MAD (96 atoms): 867 s on 8 vCPUs (Intel Xeon).", "r²SCAN+rVV10 single points in our DFT code, with a search for lower electronic states and Bader charges (96 atoms): 1,214 s on 8 vCPUs (Intel Xeon).", "the phases, bands and saddle relaxed again in r²SCAN, in our DFT code, with steps from PET-MAD (96 atoms): 662 s on 8 vCPUs (Intel Xeon).", "r²SCAN single points in our DFT code, with a search for lower electronic states (96 atoms): 524 s on 8 vCPUs (Intel Xeon).", "the phases, bands and saddle relaxed again in PBEsol, in our DFT code, with steps from PET-MAD (96 atoms): 917 s on 8 vCPUs (Intel Xeon).", "PBEsol single points in our DFT code, with a search for lower electronic states (96 atoms): 142 s on 8 vCPUs (Intel Xeon).", "the phases, bands and saddle relaxed again in LDA, in our DFT code, with steps from PET-MAD (96 atoms): 615 s on 8 vCPUs (Intel Xeon).", "LDA single points in our DFT code, with a search for lower electronic states (96 atoms): 137 s on 8 vCPUs (Intel Xeon).", "HSE06 single points in our DFT code, with a search for lower electronic states (96 atoms): 3,976 s on 16 vCPUs (Intel Xeon)."]}